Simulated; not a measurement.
{"formula": "Y2AgS", "space_group": "Cmcm", "property": "electron–phonon coupling and superconductivity", "method": {"name": "Harmonic phonons and their coupling to the electrons by linear response in r²SCAN, without spin–orbit coupling, and then the isotropic Eliashberg equations, with an assumed μ* of 0.13, the conventional value (arXiv:cond-mat/9604124), which we take at the phonons' root mean square energy", "program": "dft", "known_error": "In our tests on 39 superconductors it gave 0.3 to 5.5 times the measured transition temperature, and typically 1.3 times, on 20 its λ was typically 1.5 times the value inferred from experiment, and a few metals that hardly superconduct, or don't, got transitions of up to 12 K."}, "notes": ["The mesh of phonons stands for a supercell 12 Å wide. The electrons' smearing of 0.4 eV, with which the phonons were calculated, can hide a weak charge-density wave. For the sums over the Fermi surface, the phonons and their coupling were interpolated onto a much denser mesh.", "A transition temperature of zero means that none was found down to 0.1 K.", "Our own script gets the gap at 0 K, which is Δ and not 2Δ, from the isotropic transition by Mitrović's fit, the coherence length from that gap, and the penetration depth from λ and the plasma energy, as means over directions for a crystal without defects."], "caution": "Some of these results are doubtful; see the notes after them.", "structure": {"cell": {"a": 3.964, "b": 23.057, "c": 4.04}, "sites": [["Y", "4c", 0, 0.0751, 0.25], ["Y", "4c", 0, 0.312, 0.25], ["Ag", "4c", 0, 0.4577, 0.25], ["S", "4c", 0, 0.1938, 0.25]], "relaxed_in": "r²SCAN", "starting_structure": "a calculated one from the Alexandria database"}, "values": {"electron_phonon_coupling_lambda": 0.39, "lambda_by_the_element_that_moves": {"Y": 0.22, "Ag": 0.13, "S": 0.04}, "three_lowest_branches_share_of_lambda_percent": 32, "most_strongly_coupled_share_of_the_zone_that_gives_half_of_lambda_percent": 42, "superconducting_temperature_K": 0.17, "superconducting_temperature_at_other_mu_star_K": {"0.10": 0.42, "0.16": 0}, "superconducting_temperature_anisotropic_K": 0.2, "superconducting_temperature_by_mcmillans_formula_K": 0.21, "superconducting_temperature_by_allen_and_dynes_formula_K": 0.21, "superconducting_gap_meV": 0.026, "london_penetration_depth_nm": 68, "coherence_length_nm": 2600, "sommerfeld_coefficient_with_phonon_enhancement_mJ_per_K2_per_mol_of_formula_units": 6.7, "states_of_both_spins_at_fermi_level_per_eV_per_atom": 0.51, "plasma_energy_eV": 3.4, "root_mean_square_fermi_speed_1e6_m_per_s": 0.45, "coupling_weighted_logarithmic_mean_phonon_energy_meV": 11, "coupling_weighted_root_mean_square_phonon_energy_meV": 15, "lambda_times_mean_square_phonon_energy_meV2": 91, "phonon_energy_below_which_half_of_lambda_lies_meV": 13, "highest_phonon_energy_meV": 37}, "ground_state": {"method": "r²SCAN", "program": "dft", "energy_above_hull_meV_per_atom": 4, "magnetic_order": "none"}, "notes_on_the_results": {"notes": ["The anisotropic transition temperature is from equations that let the gap vary over the Fermi surface, and follow the density of states away from the Fermi level. At a quarter of that temperature, the middle 90% of the states at the Fermi level have gaps of 0.022 to 0.041 meV, a spread of 67% of their mean. With a transition under 1 K, that spread is unsure, and isn't among the values.", "With an eighth of the points on the mesh for the Fermi surface, λ comes out within 1%, and the transition within 0.1 K. The full mesh's density of states is within 3% of the converged one. The phonons' own mesh wasn't refined. The phonons were calculated directly at none of the wavevectors that would double the primitive cell, so an instability there could be missed."]}, "run_times": {"this_property": ["r²SCAN single point, 2 runs (8 atoms): 8 s (60 k-points) and 29 s (560 k-points) on 4 vCPUs (Intel Xeon).", "r²SCAN relaxation (8 atoms, 200 k-points, 3 steps): 11 s on 16 vCPUs (Intel Xeon).", "r²SCAN DFPT electron–phonon coupling with its ground state, Boltzmann resistivity and Eliashberg equations (8 atoms, 243 k-points, 9-point q-mesh, 4,608-point fine k- and q-mesh): 29 min on 60 vCPUs (Intel Xeon).", "Together these used 29 vCPU-hours."]}}